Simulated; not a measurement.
{"formula": "Zr2Cr3Fe", "space_group": "C2/m", "property": "relaxed structure and formation energy", "method": {"name": "r²SCAN", "program": "dft", "known_error": "On magnetic metals in our tests, it missed measured formation enthalpies by 0.08 eV per atom and volumes by 2% on average. Its competing phases and elements may have used any of our builds. Put on one zero, their energies agreed within 0.13 meV per atom in nine of ten, but about one magnetic run in fifty ended in another state."}, "notes": ["A learned potential took the relaxation's first steps, and DFT finished it. No distortion of lower symmetry was looked for, except any that an order of spins or orbitals brings, so the crystal may be unstable against one.", "The hull is built from a list of measured and predicted phases of these elements, in the same method. Most of those were relaxed by a learned potential and then loosely by DFT, which in a few left the potential's cell as it was.", "In our tests the cohesive energies of 22 transition metals missed by 0.4 eV per atom on average, and a compound carries its elements' errors in proportion.", "The states at the Fermi level are averaged over about 0.1 eV.", "A label such as Cr1 counts that element's sites, in the structure's order.", "r²SCAN puts the magnetic metals Cr, Fe and Co too low in energy beside many of their compounds, so one that has been made can seem unstable, most of all where that element is among its competing phases. In our tests, the formation energies of CoSb, Co₂P, Zr₂Co, HfCo₂, FeGe, FeSi and Cr₃Si lay about 0.1 to 0.2 eV per atom above measured ones, but those of Pt's alloys with Cr or Fe (CrPt₃, FePt, FePt₃ and Fe₃Pt) lay about as far below.", "r²SCAN can give a metal moments that are too large, or that the real one lacks, and can choose the wrong order.", "r²SCAN's large moments on Cr made several metals' volumes over 5% too large in our tests."], "caution": "Some of these results are doubtful; see the notes after them.", "values": {"formation_energy_eV_per_atom": 0.074, "energy_above_hull_meV_per_atom": 124, "cohesive_energy_eV_per_atom": 4.34, "band_gap_eV": 0.0, "states_at_fermi_level_per_eV_per_atom": 0.67, "unenhanced_sommerfeld_coefficient_mJ_per_K2_per_mol_of_atoms": 1.58, "density_g_per_cm3": 6.72, "volume_Å3_per_atom": 16.23, "magnetic_order": "ferrimagnetic", "kind_of_order_is_decided_in_this_method": true, "net_moment_μB_per_formula_unit": 0.24, "dimensions_of_bonding": 3, "is_polar": false, "nearest_neighbours_Å": {"Cr–Fe": 2.54, "Cr–Cr": 2.56, "Zr–Cr": 2.89}, "neighbours": {"Zr": "9 Cr at 2.89 to 3.11 Å, 3 Fe (1 at 2.92 and 2 at 3.11 Å) and 4 Zr (2 at 3.15 and 2 at 3.19 Å)", "Cr1": "4 Cr at 2.56 Å, 2 Fe at 2.62 Å and 6 Zr (2 at 2.89 and 4 at 3.11 Å) [icosahedron]", "Cr2": "2 Fe at 2.54 Å, 4 Cr (2 at 2.56 and 2 at 2.68 Å) and 6 Zr (2 at 2.93, 2 at 3.05 and 2 at 3.08 Å) [icosahedron]", "Fe": "6 Cr (4 at 2.54 and 2 at 2.62 Å) and 6 Zr (2 at 2.92 and 4 at 3.11 Å) [icosahedron]"}, "lowest_mixture_of_other_formulas": [{"formula": "Cr", "share_of_atoms": 0.5}, {"formula": "ZrFe2", "space_group": "Fd-3m", "share_of_atoms": 0.25, "formation_energy_eV_per_atom": -0.199, "structure_is_from": "the Materials Project"}, {"formula": "Zr", "share_of_atoms": 0.25}], "energy_above_that_mixture_meV_per_atom": 124}, "structure": {"cell": {"a": 8.645, "b": 5.369, "c": 5.24, "beta": 126.79}, "sites": [["Zr", "4i", 0.374, 0, 0.1255], ["Cr", "2a", 0, 0, 0], ["Cr", "4f", 0.25, 0.25, 0.5], ["Fe", "2c", 0, 0, 0.5]], "relaxed_in": "r²SCAN", "before_relaxation": {"source": "a calculated one from the Alexandria database", "space_group": "R-3m", "cell": {"a": 4.954, "c": 12.58}, "sites": [["Zr", "6c", 0, 0, 0.3746], ["Cr", "9d", 0.5, 0, 0.5], ["Fe", "3a", 0, 0, 0]]}}, "notes_on_the_results": {"notes": ["The crystal's relaxation began in space group R-3m with 6 atoms in the primitive cell, and didn't keep that symmetry.", "The formation energy is relative to ω-Zr (lower in r²SCAN than its usual form), antiferromagnetic bcc Cr and ferromagnetic bcc Fe.", "An estimate puts this formula's other structure higher. It rests on a stored DFT result in the DFT code's r²SCAN.", "A non-collinear magnetic order, of which none was calculated, is likely to be lower."]}, "run_times": {"relaxation_and_ground_state": ["The learned potential PET-OMat, first guess at the structure, which DFT may not use (6 atoms): 7 s on 4 vCPUs (AMD EPYC).", "r²SCAN single point, 16 runs: from 8 s (6 atoms, 8×8×8 k-mesh, light settings) to 40 s (12 atoms, 256 k-points, spin-polarised, light settings) on 4 vCPUs (AMD EPYC), summing to 4.8 min.", "r²SCAN single point, 9 runs (spin-polarised): from 12 s to 49 s (both of those: 12 atoms, 256 k-points, light settings) on 16 vCPUs (AMD EPYC), summing to 3.1 min.", "r²SCAN relaxation, 9 runs (spin-polarised): from 10 s (6 atoms, 432 k-points, 5 steps) to 25 s (6 atoms, 432 k-points, 11 steps) on 16 vCPUs (AMD EPYC), summing to 2.5 min.", "r²SCAN single point, 5 runs (spin-polarised, light settings): from 29 s (6 atoms, 432 k-points) to 4.9 min (12 atoms, 256 k-points) on 4 vCPUs (AMD EPYC), summing to 13 min.", "r²SCAN single point with band energies (6 atoms, 945 k-points, bands at 629 k-points, spin-polarised): 29 s on 16 vCPUs (AMD EPYC).", "Together these used 2.8 vCPU-hours."]}}